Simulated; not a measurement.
{"formula": "NiC8H12S4", "space_group": "P-1", "property": "band gap under pressure", "method": {"name": "r²SCAN+rVV10, from cells of slightly less and more volume with the shape and atoms relaxed, at 0 K", "program": "dft", "known_error": "In our tests of r²SCAN on nine mostly stiff crystals without moments, the gap's dE/d ln V was on average 1.0 eV from the measured one and its dE/dP 7 meV per GPa, though a soft crystal's error per GPa can be many times that."}, "notes": ["Its molecules, chains or layers are only weakly bound to one another, so the modulus, and any slope per GPa, is rough."], "caution": "The crystal's structure or ground state is in some doubt; see the notes after the results.", "values": {"gap_slope_with_pressure_meV_per_GPa": -136, "gap_slope_with_log_volume_eV": 1.55, "least_direct_gap_slope_with_log_volume_eV": 1.55, "hydrostatic_bulk_modulus_GPa": 11.4}, "structure": {"cell": {"a": 6.93, "b": 7.078, "c": 7.271, "alpha": 115.79, "beta": 117.19, "gamma": 93}, "sites": [["Ni", "1a", 0, 0, 0], ["C", "2i", 0.108, 0.2447, 0.7846], ["C", "2i", 0.1121, 0.7536, 0.2725], ["C", "2i", 0.2315, 0.3469, 0.7113], ["C", "2i", 0.2371, 0.647, 0.408], ["H", "2i", 0.1336, 0.2718, 0.5146], ["H", "2i", 0.1375, 0.4735, 0.3136], ["H", "2i", 0.2526, 0.524, 0.7914], ["H", "2i", 0.2632, 0.7297, 0.5884], ["H", "2i", 0.3995, 0.3248, 0.767], ["H", "2i", 0.4038, 0.6539, 0.429], ["S", "2i", 0.2403, 0.1227, 0.9431], ["S", "2i", 0.2418, 0.8786, 0.1864]], "relaxed_in": "r²SCAN+rVV10", "starting_structure": "a measured one from the Crystallography Open Database"}, "ground_state": {"method": "r²SCAN+rVV10", "program": "dft", "energy_above_hull_meV_per_atom": 99, "band_gap_eV": 0.46, "magnetic_order": "none"}, "notes_on_the_results": {"notes": ["With 2% less and more volume (steps of 0.02 in ln V), and the shape and atoms relaxed, the pressure changes by +0.25 and −0.21 GPa, which is a bulk modulus of 11.4 GPa. Each 1% of volume changes a by 0.40%, b by 0.24% and c by 0.25%, and the angles too.", "The r²SCAN+rVV10 gap changes by −31 meV when squeezed and by +30 meV when stretched, so dE/d ln V is 1.55 eV and dE/dP is −135.8 meV per GPa.", "The gap stays direct, so the least direct gap has nearly the same slope.", "The remaining notes are on the crystal's structure and ground state.", "Its volume ends 6% smaller than in the measured structure from which it began. The calculation leaves out thermal and zero-point expansion.", "In r²SCAN+rVV10, a gap as narrow as this crystal's is often half the real one, or less."]}, "run_times": {"this_property": ["r²SCAN+rVV10 relaxation in a fixed cell, 11 runs (25 atoms, 150 k-points): from 10 s (2 steps) to 55 s (6 steps) on 16 vCPUs, summing to 6.2 min.", "r²SCAN+rVV10 single point with band energies, 3 runs (25 atoms, 100 k-points, bands at 68 k-points): 8 to 14 s each on 16 vCPUs, summing to 36 s.", "Together these used 1.8 vCPU-hours."]}}